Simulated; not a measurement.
{"title": "Selective deposition: H₂ [hydrogen] on what Mo(cht)(CO)₃ [tricarbonyl(cycloheptatriene)molybdenum] leaves on amorphous TiO₂ with 4.1 OH per nm²", "notation": "A star marks what is bound to the surface. ·H marks a molecule or ligand that has taken up a hydrogen. cht is cycloheptatriene and CO is carbonyl. ·H₂ marks one that has taken up two. Where an atom is called the face's, it may be the fragment's.", "series": [{"series": "Selective deposition: H₂ [hydrogen] on what Mo(cht)(CO)₃ [tricarbonyl(cycloheptatriene)molybdenum] leaves on each surface", "what_changes": "the surface"}, {"series": "Selective deposition: H₂ [hydrogen] on what each precursor leaves on amorphous TiO₂ with 4.1 OH per nm²", "what_changes": "the precursor"}, {"series": "Selective deposition: each co-reactant on what Mo(cht)(CO)₃ [tricarbonyl(cycloheptatriene)molybdenum] leaves on amorphous TiO₂ with 4.1 OH per nm²", "what_changes": "the co-reactant"}], "method": {"slab": "The slab is a free film of fixed area, which a learned potential quenched from the melt and r²SCAN+rVV10 relaxed. Its lower part is held, and its back is bare. r²SCAN+rVV10 chose the places of three split water molecules on top, and found none of the potential's annealed forms lower. It carries the product of the fastest first reaction that was found, O–H* + Mo(cht)(CO)₃ → O–Mo(CO)₃(cht·H)*. For this record DFT relaxed all but the 47 held atoms of the slab's 139 (MoTi₃₆C₁₀H₁₄O₇₈), in a periodic cell of 13.00 by 13.00 Å at 120° (1.46 nm²) that is 30 Å high.", "dft": "Plane-wave PAW DFT, with a cutoff of 540 eV (around which the plane waves fade out), the Γ point alone, Gaussian smearing of 0.01 eV and a dipole correction. Each gas is one molecule in a box, at the same cutoff. Structures were converged on r²SCAN+rVV10's own forces, to 0.03 eV/Å unless a doubt says otherwise, by our optimiser, in which a learned potential only chooses the next point. Each energy is then a single point with a search for lower electronic states, magnetic ones included. The values in HSE06-D3(BJ), optB88-vdW, rev-vdW-DF2 and ωB97M-V are such single points on r²SCAN+rVV10's structures, and not those methods' own minima or saddles.", "search_for_poses": "The bound state is the lowest unreacted one that the searches for reactions met, so only places near the reacting sites were tried.", "search_for_reactions": "The sorts of reaction were chosen by rule, from the molecule's groups and the face's sites. Each was searched with the potential PET-MAD (PET-MAD-S 1.6, learned from r²SCAN without spin), with D3(BJ) added, from many docked starts at a few sites of each kind, by climbing from half-made bonds and by driving them. A second search with a learned potential proposed further paths. DFT followed the likeliest paths of the likeliest sorts, going by their tops and by how firmly their products are held. A product is its own path's, and a lower one may lie at another site. A saddle has a negative curvature in DFT, and was followed down on both sides. No barrier was searched for between the gas, the bound state and a path's own start. A lower path, or another reaction altogether, may exist.", "warnings": "The optimiser's points go through the program's interface for dynamics, which can warn of a trajectory's energy whenever the search jumps to an unrelated structure. A real change of electronic state at a given structure shows against its single point, and is then listed as a doubt.", "states": "All of these are r²SCAN+rVV10's, unless a key names another method. An atom's number is its place in the cell, and a bonded neighbour is any atom within about 1.3 times the sum of the covalent radii, which at a saddle can be a mere contact. Energies count from the surface before the step, with any arriving gas far away. An imaginary wavenumber is from DFT's curvature along a direction that the optimiser's model gave, so its size is a lower limit. A slab's gap and edges are those of the whole thin slab at its k-points, surface states and underside included, so they aren't the material's own. Where a molecule has no bound empty level, its LUMO is a state of its box. The dipole is the whole cell's, and is positive where its positive end is on top. Lists of vibrations hold the other atoms still, and so can give a smaller imaginary one. Positions are those of the molecule and the atoms that hold it, with the vacuum along +z."}, "known_errors": ["This method's transition states missed our check against measurements: r²SCAN+rVV10 put 18 of 19, mostly of small molecules on silicon and metals, lower against the gas than experiments do, and was off by 0.38 eV on average (76% of their mean size, or 3.7 decades in a rate at 250 °C), and rev-vdW-DF2 by 0.30 eV (59%). A second check judged r²SCAN+rVV10's mean errors by pass marks that we fixed beforehand. Its measurements are mostly of small molecules, and its desorptions mostly of weakly bound ones, near 200 K. The 55 free-energy barriers to desorption from metals were 22% off, mostly too high, which passes, but is no better than guessing one value for all (rev-vdW-DF2 was 30% off, mostly too low, and misses). Without Au and Ag r²SCAN+rVV10's error is 32%, which would miss. The 31 on bare oxides and graphite were 18% off, which passes (rev-vdW-DF2 was 29% off, and misses). The 20 prefactors of desorption were 1.5 decades off, mostly too high, which only just passes, but is no better than guessing one value for all. The 16 free-energy barriers to a first reaction on metals were 26% off, mostly too low, which misses (rev-vdW-DF2 was 26% off, mostly too low, and misses). The 14 free-energy barriers to a layer's decomposition on metals were 51% off, mostly too high, which misses, and is no better than guessing one value for all (rev-vdW-DF2 was 50% off, and misses). The worst was four times too high, in a perfect layer that left its fragments no free site, and 3 more layers gave no value. The 10 chances that a precursor reacts at a collision were 4.2 decades off, too high in 8, which misses, and is no better than guessing one value for all (rev-vdW-DF2 was 4.0 decades off, too high in 8, and misses). About half of those references are our estimates from the dose that saturates a face, whereas the calculation is for its best site. The 12 chances that H₂ or CH₄ reacts at a collision with a metal were 1.6 decades off, too high in 12, which passes (rev-vdW-DF2 was 1.0 decades off, too high in 10, and passes). The 43 full layers' densities were 27% off, which misses. On metals the outcome was right for 42 of 43 molecules that react on heating, and 18 of 27 that leave whole, which misses. Another 5 of its slowest cases hadn't ended. No rate was checked for a precursor of Mo, Ru or Hf, on a native oxide, or for any precursor on a layer.", "In r²SCAN+rVV10, 39 bound states moved by 0.02 eV on average (1% of the binding), and by 0.2 eV at most. The tops of 34 fastest reactions moved by 0.11 eV (11% of the barrier): four were lower by 0.1 to 0.5 eV, and three were higher, the worst by 0.8 and 1.2 eV. Once a slower reaction's top fell by 0.5 eV, which made it the fastest. Both searches share their potentials and their rules for sites, so they can miss the same path.", "Outside the rates, energies are electronic ones, extrapolated to no smearing, with no zero-point, thermal or entropy terms and no spin–orbit coupling. They hold for this slab and coverage, and the slab's size wasn't varied for this case.", "The face is one ideal slab, without steps, defects or impurities other than any that its description names, and it carries one such molecule in each cell.", "These are calculated steps on ideal slabs, and no forecast of whether or where a film grows, even where the methods agree. A rule that we built on such steps called 22 of 50 published cases of selective deposition rightly (44%), where always saying “no selectivity” gets 25."], "binding": {"value": {"quantity": "adsorption energy, which is negative where it binds. With its sign turned it's the barrier to desorption, if none lies in the way of adsorption", "eV": {"r²SCAN+rVV10": -0.13, "HSE06-D3(BJ)": -0.13, "optB88-vdW": -0.12, "rev-vdW-DF2": -0.09, "ωB97M-V": -0.14}, "agreement": "The slab's 5 methods with dispersion agree on the sign, and span 0.05 eV, or 38% of r²SCAN+rVV10's value."}, "held_by": "no bond or hydrogen bond, going by distances", "shortest_distances_Å": {"its H to the face's Ti": 2.64}, "states": {"the surface alone": {"bonded_neighbours_Å": {"Ti28": "O89 1.77, O38 1.82, O14 1.85, O102 2.06, O112 2.07"}, "bader_charges_e": {"Ti28": 2.31}, "gap_eV": {"r²SCAN+rVV10": 1.96, "HSE06-D3(BJ)": 2.85}, "band_edges_from_the_vacuum_eV": {"r²SCAN+rVV10": {"highest_filled": -5.41, "lowest_empty": -3.45}, "HSE06-D3(BJ)": {"highest_filled": -5.85, "lowest_empty": -3.0}}, "dipole_e_Å": 1.22}, "the free molecule": {"bonded_neighbours_Å": {"H140": "H141 0.74", "H141": "H140 0.74"}, "bader_charges_e": {"H140": 0.0, "H141": 0.0}, "homo_lumo_gap_eV": {"r²SCAN+rVV10": 10.91, "HSE06-D3(BJ)": 11.49}}, "the bound molecule": {"bonded_neighbours_Å": {"Ti28": "O89 1.77, O38 1.82, O14 1.86, O102 2.06, O112 2.08", "H140": "H141 0.75", "H141": "H140 0.75"}, "bader_charges_e": {"Ti28": 2.31, "H140": -0.04, "H141": 0.04, "sum over the atoms from the gas": 0.0}, "gap_eV": {"r²SCAN+rVV10": 1.95, "HSE06-D3(BJ)": 2.84}, "dipole_e_Å": 1.21}}, "vibrations": {"method": "r²SCAN+rVV10, harmonic, with imaginary wavenumbers written as negative", "moving_atoms": "H2", "zero_point_energy_less_the_reactants_eV": 0.1, "wavenumbers_per_cm": [4297, 613, 378, 311, 231, 209]}, "positions_Å": "O14 3.49 10.54 14.03; Ti28 2.70 10.09 15.65; O38 3.95 9.02 16.43; O89 1.40 8.94 15.28; O102 1.35 11.64 15.63; O112 3.36 11.67 16.82; H140 1.90 9.91 18.16; H141 1.23 9.69 17.89"}, "reactions": [{"sort": "displacement of the fragment's CO", "equation": "Mo(CO)₃(cht·H)* + H₂ → Mo(CO)₂(cht·H)(H₂)* + CO", "reacting_bonds": {"where_the_path's_search_began": "at the grafted Mo", "bonds_to_form": ["Mo118–H141"], "bonds_to_break": ["Mo118–C134"], "pairs_that_the_search_drew_together": ["Mo118–H140"], "bonds_free_to_break_or_stay": ["H140–H141"]}, "outcome": "Three saddles were found on the path. Another proposed path has a saddle 0.15 eV lower in r²SCAN+rVV10, but was passed over, as its product was poorer or its other stages higher or not found.", "values": [{"quantity": "barrier, from the bound molecule to the highest saddle", "eV": {"r²SCAN+rVV10": 0.98, "HSE06-D3(BJ)": 0.89, "optB88-vdW": 0.92, "rev-vdW-DF2": 0.96, "ωB97M-V": 0.77}, "agreement": "The slab's 5 methods with dispersion span 0.21 eV, or 21% of r²SCAN+rVV10's value."}, {"quantity": "energy of the highest saddle, from the reactants apart", "eV": {"r²SCAN+rVV10": 0.84, "HSE06-D3(BJ)": 0.76, "optB88-vdW": 0.8, "rev-vdW-DF2": 0.87, "ωB97M-V": 0.63}, "agreement": "The slab's 5 methods with dispersion agree on the sign, and span 0.24 eV, or 29% of r²SCAN+rVV10's value."}, {"quantity": "reaction energy with all the products on the surface, from the reactants apart", "eV": {"r²SCAN+rVV10": 0.61, "HSE06-D3(BJ)": 0.56, "optB88-vdW": 0.7, "rev-vdW-DF2": 0.74, "ωB97M-V": 0.36}, "agreement": "The slab's 5 methods with dispersion agree on the sign, and span 0.38 eV, or 62% of r²SCAN+rVV10's value."}, {"quantity": "reaction energy with the by-product in the gas, from the reactants apart", "eV": {"r²SCAN+rVV10": 1.02, "HSE06-D3(BJ)": 0.92, "optB88-vdW": 1.07, "rev-vdW-DF2": 1.05, "ωB97M-V": 0.71}, "agreement": "The slab's 5 methods with dispersion agree on the sign, and span 0.36 eV, or 35% of r²SCAN+rVV10's value."}, {"quantity": "desorption energy of the by-product, which includes the surface's relaxation afterwards, with no barrier searched for", "eV": {"r²SCAN+rVV10": 0.41, "HSE06-D3(BJ)": 0.35, "optB88-vdW": 0.38, "rev-vdW-DF2": 0.31, "ωB97M-V": 0.35}, "agreement": "The slab's 5 methods with dispersion agree on the sign, and span 0.10 eV, or 24% of r²SCAN+rVV10's value."}], "notes": ["Where two minima follow each other on the path, the saddle between them wasn't located. They can differ in conformation or in bonding."], "states": [{"state": "the path's start", "is": "a minimum", "energy_eV": -0.03, "lengths_Å": {"Mo118–H141": 4.38, "Mo118–C134": 2.02, "Mo118–H140": 4.79, "H140–H141": 0.74}}, {"state": "saddle 1", "is": "a saddle", "energy_eV": 0.84, "lengths_Å": {"Mo118–H141": 4.58, "Mo118–C134": 3.15, "Mo118–H140": 4.75, "H140–H141": 0.74}, "angles_deg": {"C134–Mo118–H141": 45, "H140–H141–Mo118": 99}, "imaginary_wavenumber_per_cm": 60, "bonded_neighbours_Å": {"Mo118": "C138 1.91, C136 1.96, C125 2.27, C124 2.31, C123 2.33, C122 2.47, C121 2.69, O109 1.98", "C134": "O135 1.13", "H140": "H141 0.74", "H141": "H140 0.74"}, "bader_charges_e": {"Mo118": 1.6, "C134": 1.19, "H140": -0.01, "H141": 0.01}, "gap_eV": {"r²SCAN+rVV10": 1.54, "HSE06-D3(BJ)": 2.45}, "dipole_e_Å": 1.22}, {"state": "intermediate 1", "is": "a minimum", "energy_eV": 0.78, "lengths_Å": {"Mo118–H141": 3.8, "Mo118–C134": 4.1, "Mo118–H140": 4.43, "H140–H141": 0.74}}, {"state": "saddle 2", "is": "a saddle", "energy_eV": 0.81, "lengths_Å": {"Mo118–H141": 3.54, "Mo118–C134": 4.12, "Mo118–H140": 4.14, "H140–H141": 0.74}, "angles_deg": {"C134–Mo118–H141": 59, "H140–H141–Mo118": 139}, "imaginary_wavenumber_per_cm": 29, "bonded_neighbours_Å": {"Mo118": "C138 1.91, C136 1.95, C125 2.28, C123 2.34, C124 2.34, C122 2.47, C121 2.68, O109 1.96", "C134": "O135 1.13", "H140": "H141 0.74", "H141": "H140 0.74"}, "bader_charges_e": {"Mo118": 1.6, "C134": 1.21, "H140": -0.02, "H141": 0.02}, "gap_eV": {"r²SCAN+rVV10": 1.46, "HSE06-D3(BJ)": 2.38}, "dipole_e_Å": 1.12}, {"state": "intermediate 2", "is": "a minimum", "energy_eV": 0.53, "lengths_Å": {"Mo118–H141": 3.49, "Mo118–C134": 4.63, "Mo118–H140": 4.08, "H140–H141": 0.74}, "other_bonds_since_the_reactants": "Ti28–C134 formed"}, {"state": "intermediate 3", "is": "a minimum", "energy_eV": 0.52, "lengths_Å": {"Mo118–H141": 3.68, "Mo118–C134": 4.66, "Mo118–H140": 4.17, "H140–H141": 0.74}, "other_bonds_since_the_reactants": "Ti28–C134 formed"}, {"state": "saddle 3", "is": "a saddle", "energy_eV": 0.68, "lengths_Å": {"Mo118–H141": 2.42, "Mo118–C134": 4.33, "Mo118–H140": 2.41, "H140–H141": 0.76}, "angles_deg": {"C134–Mo118–H141": 43, "H140–H141–Mo118": 80}, "imaginary_wavenumber_per_cm": 111, "bonded_neighbours_Å": {"Mo118": "C138 1.92, C136 1.97, C125 2.28, C124 2.29, C123 2.32, C122 2.46, C121 2.68, O109 2.00", "C134": "O135 1.13, Ti28 2.45", "H140": "H141 0.76", "H141": "H140 0.76"}, "bader_charges_e": {"Mo118": 1.58, "C134": 1.2, "H140": -0.02, "H141": 0.03}, "gap_eV": {"r²SCAN+rVV10": 1.79, "HSE06-D3(BJ)": 2.7}, "dipole_e_Å": 1.35, "other_bonds_since_the_reactants": "Ti28–C134 formed"}, {"state": "the path's end", "is": "a minimum", "energy_eV": 0.61, "lengths_Å": {"Mo118–H141": 1.95, "Mo118–C134": 4.33, "Mo118–H140": 1.95, "H140–H141": 0.81}, "bonded_neighbours_Å": {"Mo118": "C138 1.95, C136 1.98, C124 2.30, C123 2.31, C125 2.35, C122 2.42, C121 2.62, H140 1.95, H141 1.95, O109 2.06", "C134": "O135 1.13, Ti28 2.46", "H140": "H141 0.81, Mo118 1.95", "H141": "H140 0.81, Mo118 1.95"}, "bader_charges_e": {"Mo118": 1.55, "C134": 1.2, "H140": -0.04, "H141": 0.01}, "gap_eV": {"r²SCAN+rVV10": 1.93, "HSE06-D3(BJ)": 2.83}, "dipole_e_Å": 1.39, "other_bonds_since_the_reactants": "Ti28–C134 formed"}, {"state": "the surface after the step", "is": "a minimum", "lengths_Å": {"Mo118–H141": 1.95, "Mo118–H140": 1.95, "H140–H141": 0.81}, "bonded_neighbours_Å": {"Mo118": "C138 1.94, C136 1.99, C124 2.30, C123 2.31, C125 2.36, C122 2.42, C121 2.64, H140 1.95, H141 1.95, O109 2.06", "H140": "H141 0.81, Mo118 1.95", "H141": "H140 0.81, Mo118 1.95"}, "bader_charges_e": {"Mo118": 1.55, "H140": -0.04, "H141": 0.02}, "gap_eV": {"r²SCAN+rVV10": 1.87, "HSE06-D3(BJ)": 2.76}, "band_edges_from_the_vacuum_eV": {"r²SCAN+rVV10": {"highest_filled": -5.17, "lowest_empty": -3.29}, "HSE06-D3(BJ)": {"highest_filled": -5.6, "lowest_empty": -2.84}}, "dipole_e_Å": 1.35}, {"state": "the leaving gas", "is": "a molecule of CO", "bonded_neighbours_Å": {"C134": "O135 1.13"}, "bader_charges_e": {"C134": 1.21}, "homo_lumo_gap_eV": {"r²SCAN+rVV10": 7.82, "HSE06-D3(BJ)": 9.19}}], "vibrations_at_its_top": {"method": "r²SCAN+rVV10, harmonic, with imaginary wavenumbers written as negative", "moving_atoms": "CH3O2", "zero_point_energy_less_the_reactants_eV": -0.04, "wavenumbers_per_cm": [4419, 3020, 2183, 1315, 1264, 903, 212, 195, 163, 141, 111, 100, 79, 66, 37, 23, 12, -100]}, "positions_Å": {"saddle 1": "Mo118 3.19 5.84 18.46; C134 4.06 8.63 19.64; O135 4.81 9.45 19.50; H140 5.96 7.11 22.11; H141 6.34 7.23 21.48", "the surface after the step": "Mo118 3.16 6.00 18.70; H140 3.71 7.69 19.50; H141 3.20 7.94 18.93"}}, {"sort": "scission of its H–H bond across the fragment's bond to the face", "equation": "Mo(CO)₃(cht·H)* + H₂ → MoH(CO)₃(cht·H)* + H*, with that H on an atom that held the fragment", "reacting_bonds": {"where_the_path's_search_began": "with its hydrogen going to an O atom bonded to one Mo and one Ti", "bonds_to_form": ["H141–O109", "Mo118–H140"], "bonds_to_break": ["H140–H141"], "bonds_free_to_break_or_stay": ["Mo118–O109"]}, "outcome": "One saddle was found on the path.", "doubts": ["Some of these results are doubtful; see the notes after them."], "values": [{"quantity": "barrier, from the bound molecule to the highest saddle", "eV": {"r²SCAN+rVV10": 1.12, "HSE06-D3(BJ)": 1.08, "optB88-vdW": 1.13, "rev-vdW-DF2": 1.12, "ωB97M-V": 1.37}, "agreement": "The slab's 5 methods with dispersion span 0.29 eV, or 26% of r²SCAN+rVV10's value."}, {"quantity": "energy of the highest saddle, from the reactants apart", "eV": {"r²SCAN+rVV10": 0.99, "HSE06-D3(BJ)": 0.95, "optB88-vdW": 1.01, "rev-vdW-DF2": 1.04, "ωB97M-V": 1.22}, "agreement": "The slab's 5 methods with dispersion agree on the sign, and span 0.27 eV, or 27% of r²SCAN+rVV10's value."}, {"quantity": "reaction energy with all the products on the surface, from the reactants apart", "eV": {"r²SCAN+rVV10": 0.02, "HSE06-D3(BJ)": 0.02, "optB88-vdW": 0.28, "rev-vdW-DF2": 0.23, "ωB97M-V": 0.25}, "agreement": "The slab's 5 methods with dispersion agree on the sign, and span 0.26 eV."}], "notes": ["Where two minima follow each other on the path, the saddle between them wasn't located. They can differ in conformation or in bonding."], "states": [{"state": "the saddle", "is": "a saddle", "energy_eV": 0.99, "lengths_Å": {"H141–O109": 1.32, "Mo118–H140": 1.91, "H140–H141": 0.96, "Mo118–O109": 2.3}, "angles_deg": {"H140–H141–O109": 160, "Mo118–O109–H141": 58, "H141–H140–Mo118": 78, "O109–Mo118–H140": 64}, "imaginary_wavenumber_per_cm": 949, "bonded_neighbours_Å": {"O109": "Ti67 1.77, Mo118 2.30", "Mo118": "H140 1.91, H141 1.96, C136 1.95, C138 1.96, C134 2.00, C122 2.35, C123 2.45, C121 2.55, O109 2.30", "H140": "H141 0.96, Mo118 1.91", "H141": "H140 0.96, Mo118 1.96"}, "bader_charges_e": {"O109": -1.13, "Mo118": 1.5, "H140": -0.32, "H141": 0.36, "sum over the atoms from the gas": 0.04}, "gap_eV": {"r²SCAN+rVV10": 1.57, "HSE06-D3(BJ)": 2.44}, "dipole_e_Å": 0.83, "other_bonds_since_the_reactants": "Mo118–C124 and Mo118–C125 parted"}, {"state": "the path's end", "is": "a minimum", "energy_eV": 0.02, "lengths_Å": {"H141–O109": 0.98, "Mo118–H140": 1.82, "H140–H141": 3.51, "Mo118–O109": 2.3}, "bonded_neighbours_Å": {"O109": "H141 0.98, Ti67 1.89, Mo118 2.30", "Mo118": "H140 1.82, C134 1.92, C136 1.95, C138 1.96, C122 2.34, C123 2.40, C121 2.46, O109 2.30", "H140": "C134 1.32, Mo118 1.82", "H141": "O109 0.98"}, "bader_charges_e": {"O109": -1.24, "Mo118": 1.48, "H140": -0.07, "H141": 0.6, "sum over the atoms from the gas": 0.53}, "gap_eV": {"r²SCAN+rVV10": 1.53, "HSE06-D3(BJ)": 2.42}, "dipole_e_Å": 0.8, "other_bonds_since_the_reactants": "Ti28–O135 and C134–H140 formed, and Mo118–C124 and Mo118–C125 parted"}], "notes_on_the_results": {"doubts": ["Intermediate 1 lies 0.63 eV above the path's start. No path up to it was converged, so a higher saddle may lie there."]}}, {"sort": "transfer of its hydrogen to the fragment's cht·H", "equation": "Mo(CO)₃(cht·H)* + H₂ → MoH(CO)₃* + cht·H₂", "reacting_bonds": {"where_the_path's_search_began": "with its hydrogen going to a CH bonded to two C and one Mo", "bonds_to_form": ["H141–C125", "Mo118–H140"], "bonds_to_break": ["H140–H141"], "bonds_free_to_break_or_stay": ["Mo118–C125"]}, "outcome": "Two saddles were found on the path. The product has a lower form, which a learned potential found and DFT relaxed, and the way to it wasn't calculated.", "values": [{"quantity": "barrier, from the bound molecule to the highest saddle", "eV": {"r²SCAN+rVV10": 1.16, "HSE06-D3(BJ)": 1.05, "optB88-vdW": 1.15, "rev-vdW-DF2": 1.13, "ωB97M-V": 1.18}, "agreement": "The slab's 5 methods with dispersion span 0.13 eV, or 11% of r²SCAN+rVV10's value."}, {"quantity": "energy of the highest saddle, from the reactants apart", "eV": {"r²SCAN+rVV10": 1.03, "HSE06-D3(BJ)": 0.92, "optB88-vdW": 1.03, "rev-vdW-DF2": 1.04, "ωB97M-V": 1.03}, "agreement": "The slab's 5 methods with dispersion agree on the sign, and span 0.12 eV, or 12% of r²SCAN+rVV10's value."}, {"quantity": "reaction energy with all the products on the surface, from the reactants apart", "eV": {"r²SCAN+rVV10": 0.04, "HSE06-D3(BJ)": -0.18, "optB88-vdW": 0.09, "rev-vdW-DF2": 0.15, "ωB97M-V": 0.0}, "agreement": "The slab's 5 methods with dispersion disagree on the sign, and span 0.33 eV, about a value near zero."}, {"quantity": "reaction energy with the by-product in the gas, from the reactants apart", "eV": {"r²SCAN+rVV10": 0.91, "HSE06-D3(BJ)": 0.74, "optB88-vdW": 1.04, "rev-vdW-DF2": 0.89, "ωB97M-V": 0.98}, "agreement": "The slab's 5 methods with dispersion agree on the sign, and span 0.30 eV, or 33% of r²SCAN+rVV10's value."}, {"quantity": "the same, with the product in its settled form", "eV": {"r²SCAN+rVV10": 0.25, "HSE06-D3(BJ)": 0.05, "optB88-vdW": 0.43, "rev-vdW-DF2": 0.27, "ωB97M-V": 0.31}, "agreement": "The slab's 5 methods with dispersion agree on the sign, and span 0.38 eV, or 152% of r²SCAN+rVV10's value."}, {"quantity": "desorption energy of the by-product, which includes the surface's relaxation afterwards, with no barrier searched for", "eV": {"r²SCAN+rVV10": 0.87, "HSE06-D3(BJ)": 0.92, "optB88-vdW": 0.95, "rev-vdW-DF2": 0.74, "ωB97M-V": 0.98}, "agreement": "The slab's 5 methods with dispersion agree on the sign, and span 0.24 eV, or 28% of r²SCAN+rVV10's value."}], "notes": ["Where two minima follow each other on the path, the saddle between them wasn't located. They can differ in conformation or in bonding.", "HSE06-D3(BJ)'s values are less sure, since the program warned of the settled product (dispersion reference change)."], "states": [{"state": "saddle 2", "is": "a saddle", "energy_eV": 1.03, "lengths_Å": {"H141–C125": 1.45, "Mo118–H140": 1.76, "H140–H141": 1.13, "Mo118–C125": 2.38}, "angles_deg": {"H140–H141–C125": 161, "Mo118–C125–H141": 50, "H141–H140–Mo118": 75, "C125–Mo118–H140": 74}, "imaginary_wavenumber_per_cm": 969, "bonded_neighbours_Å": {"Mo118": "H140 1.76, H141 1.82, C136 1.96, C134 2.05, C138 2.06, C124 2.22, C125 2.38, C123 2.52, O109 2.19", "C125": "H133 1.09, C124 1.45, C119 1.52, Mo118 2.38", "H140": "Mo118 1.76", "H141": "Mo118 1.82"}, "bader_charges_e": {"Mo118": 1.54, "C125": -0.12, "H140": -0.14, "H141": 0.03}, "gap_eV": {"r²SCAN+rVV10": 1.57, "HSE06-D3(BJ)": 2.43}, "dipole_e_Å": 0.61, "other_bonds_since_the_reactants": "Mo118–C121 and Mo118–C122 parted"}, {"state": "the path's end", "is": "a minimum", "energy_eV": 0.04, "lengths_Å": {"H141–C125": 1.12, "Mo118–H140": 1.7, "H140–H141": 2.42, "Mo118–C125": 2.75}, "bonded_neighbours_Å": {"Mo118": "H140 1.70, C138 1.94, C136 1.97, C134 1.97, C124 2.39, O109 2.09", "C125": "H133 1.09, H141 1.12, C124 1.50, C119 1.53", "H140": "Mo118 1.70", "H141": "C125 1.12"}, "bader_charges_e": {"Mo118": 1.55, "C125": 0.02, "H140": -0.12, "H141": -0.06}, "gap_eV": {"r²SCAN+rVV10": 1.65, "HSE06-D3(BJ)": 2.55}, "dipole_e_Å": 0.53, "other_bonds_since_the_reactants": "Mo118–C121, Mo118–C122 and Mo118–C123 parted"}, {"state": "the surface after the step", "is": "a minimum", "lengths_Å": {"Mo118–H140": 1.71}, "bonded_neighbours_Å": {"Mo118": "H140 1.71, C136 1.91, C138 1.94, C134 1.99, O109 1.91", "H140": "Mo118 1.71"}, "bader_charges_e": {"Mo118": 1.59, "H140": -0.12}, "gap_eV": {"r²SCAN+rVV10": 2.11, "HSE06-D3(BJ)": 3.0}, "band_edges_from_the_vacuum_eV": {"r²SCAN+rVV10": {"highest_filled": -6.35, "lowest_empty": -4.24}, "HSE06-D3(BJ)": {"highest_filled": -6.76, "lowest_empty": -3.76}}, "dipole_e_Å": 0.58, "other_bonds_since_the_reactants": "Ti100–O137 formed"}, {"state": "the settled product", "bonded_neighbours_Å": {"Mo118": "H140 1.73, C136 1.93, C134 1.95, C138 1.97, O109 2.02, O92 2.19", "H140": "Mo118 1.73"}, "bader_charges_e": {"Mo118": 1.64, "H140": -0.08}, "gap_eV": {"r²SCAN+rVV10": 1.3, "HSE06-D3(BJ)": 2.17}, "dipole_e_Å": 0.03}]}], "rates": {"about": "Rates are by transition-state theory, from each named method's energies on r²SCAN+rVV10's structures, with a value for each temperature. The spread is the range of the methods' logarithms. rev-vdW-DF2 and optB88-vdW are close kin, so their agreement shows little. Gases are ideal, with their translation, rigid rotation, symmetry number and spin. Calculated vibrations are r²SCAN+rVV10's harmonic ones, of the whole molecule and of the surface's light atoms that it engages. A small imaginary one counts as real, and any under 50 cm⁻¹ is raised to that. Estimated vibrations come from a rule of ours, which turns a gas's rigid motions into soft vibrations and is fitted to calculated ones, so their prefactors are only typical ones. On 919 calculated states, most of them outside that fit, it misses the free energy's thermal part by 12% on average (about 13-fold in a rate at 280 °C), and by far more with bulky ligands, so it's shifted to match a like calculated state where there is one. Where H₂ meets a precursor's fragment, the estimate for a top or an added product is instead the median of the like calculated ones, which misses those by 7% on average. Every site is taken to cover 0.2 nm², to match the calculated one, to ignore its neighbours and to trap each molecule that strikes it while it's empty. Desorption follows from that by detailed balance. “At once” marks a constant over kT/h, about 10¹³ s⁻¹, where this theory fails and no spread is given. A reaction's rate is how fast an unreacted site is converted for good, if that were its only reaction. A product can fall back until its by-product leaves, or until a further step uses it up, which is assumed to take a second. Only the time that a site spends unreacted is counted, so a rate can exceed that step's. The rate includes the wait for a molecule, so it can't exceed the collisions, and methods that all reach that limit may still differ on the barrier. Tunnelling, other conformers and a weakly bound molecule's free gliding are left out, so the spread isn't the whole error. These are single steps on an ideal face, and not rates of growth.", "celsius": [150, 250, 350, 450], "gas_pressure_Pa": 10, "log10_collisions_with_a_site_per_second": [5.3, 5.2, 5.2, 5.1], "the_whole_molecule": {"vibrations": "calculated", "entropy_of_adsorption_J_per_mol_K_at_250_C_and_1_bar": -98, "desorption": {"log10_rate_constant_per_second": {"r²SCAN+rVV10": ["at once", "at once", "at once", "at once"], "rev-vdW-DF2": ["at once", "at once", "at once", "at once"], "optB88-vdW": ["at once", "at once", "at once", "at once"], "HSE06-D3(BJ)": ["at once", "at once", "at once", "at once"], "ωB97M-V": ["at once", "at once", "at once", "at once"]}}, "log10_share_of_sites_taken_if_it_did_not_react": {"r²SCAN+rVV10": [-8.5, -8.6, -8.7, -8.7], "rev-vdW-DF2": [-9.0, -9.0, -9.0, -9.0], "optB88-vdW": [-8.7, -8.8, -8.8, -8.8], "HSE06-D3(BJ)": [-8.5, -8.6, -8.7, -8.7], "ωB97M-V": [-8.3, -8.5, -8.6, -8.7], "spread": [0.7, 0.5, 0.4, 0.3]}}, "reactions": [{"equation": "Mo(CO)₃(cht·H)* + H₂ → Mo(CO)₂(cht·H)(H₂)* + CO", "vibrations": "calculated", "over_its_transition_state_from_the_bound_molecule": {"log10_prefactor_per_second_at_250_C": 17.2, "arrhenius_activation_energy_eV_at_250_C": {"r²SCAN+rVV10": 0.96, "rev-vdW-DF2": 0.95, "optB88-vdW": 0.9, "HSE06-D3(BJ)": 0.88, "ωB97M-V": 0.75}, "log10_rate_constant_per_second": {"r²SCAN+rVV10": [5.8, 8.0, 9.4, 10.5], "rev-vdW-DF2": [5.9, 8.1, 9.6, 10.6], "optB88-vdW": [6.4, 8.5, 9.9, 10.9], "HSE06-D3(BJ)": [6.8, 8.8, 10.1, 11.1], "ωB97M-V": [8.2, 9.9, 11.1, 12.0], "spread": [2.4, 1.9, 1.7, 1.5]}}, "log10_reverse_rate_constant_per_second": {"r²SCAN+rVV10": ["at once", "at once", "at once", "at once"], "rev-vdW-DF2": ["at once", "at once", "at once", "at once"], "optB88-vdW": ["at once", "at once", "at once", "at once"], "HSE06-D3(BJ)": ["at once", "at once", "at once", "at once"], "ωB97M-V": ["at once", "at once", "at once", "at once"]}, "desorption_of_its_by_product": {"log10_prefactor_per_second_at_250_C": 15.4, "arrhenius_activation_energy_eV_at_250_C": {"r²SCAN+rVV10": 0.31, "optB88-vdW": 0.28, "HSE06-D3(BJ)": 0.26, "ωB97M-V": 0.25}, "log10_rate_constant_per_second": {"r²SCAN+rVV10": [11.7, 12.5, 12.9, "at once"], "rev-vdW-DF2": [12.9, "at once", "at once", "at once"], "optB88-vdW": [12.1, 12.7, "at once", "at once"], "HSE06-D3(BJ)": [12.4, 13.0, "at once", "at once"], "ωB97M-V": [12.4, 13.0, "at once", "at once"], "spread": [1.2, null, null, null]}}, "log10_chance_that_a_colliding_molecule_reacts_before_it_leaves": {"r²SCAN+rVV10": [-11.6, -9.3, -7.9, -6.8], "rev-vdW-DF2": [-12.2, -10.0, -8.6, -7.5], "optB88-vdW": [-12.3, -9.9, -8.4, -7.3], "HSE06-D3(BJ)": [-10.5, -8.5, -7.3, -6.4], "ωB97M-V": [-8.0, -6.5, -5.6, -4.9], "spread": [4.3, 3.5, 3.0, 2.6]}, "log10_rate_per_site_per_second_if_it_were_the_only_reaction": {"r²SCAN+rVV10": [-6.4, -4.1, -2.7, -1.7], "rev-vdW-DF2": [-7.0, -4.8, -3.4, -2.4], "optB88-vdW": [-7.0, -4.7, -3.2, -2.2], "HSE06-D3(BJ)": [-5.2, -3.3, -2.1, -1.2], "ωB97M-V": [-2.7, -1.3, -0.4, 0.2], "spread": [4.3, 3.5, 3.0, 2.6]}}, {"equation": "Mo(CO)₃(cht·H)* + H₂ → MoH(CO)₃(cht·H)* + H*, with that H on an atom that held the fragment", "note": "By r²SCAN+rVV10 at 150 °C its product mostly falls back, so its rate rests on the assumed further step, and would be higher if that is quicker.", "vibrations": "calculated and estimated", "over_its_transition_state_from_the_bound_molecule": {"log10_prefactor_per_second_at_250_C": 11.7, "log10_rate_constant_per_second": {"r²SCAN+rVV10": [-1.2, 1.3, 2.9, 4.1], "rev-vdW-DF2": [-1.3, 1.2, 2.9, 4.1], "optB88-vdW": [-1.3, 1.2, 2.9, 4.1], "HSE06-D3(BJ)": [-0.8, 1.6, 3.2, 4.4], "ωB97M-V": [-4.1, -1.1, 0.9, 2.4], "spread": [3.3, 2.7, 2.3, 2.0]}}, "log10_rate_per_site_per_second_if_it_were_the_only_reaction": {"r²SCAN+rVV10": [-12.6, -12.2, -11.9, -11.8], "rev-vdW-DF2": [-15.0, -14.2, -13.6, -13.2], "optB88-vdW": [-15.6, -14.7, -14.0, -13.5], "HSE06-D3(BJ)": [-12.5, -12.2, -11.9, -11.7], "ωB97M-V": [-15.2, -14.3, -13.7, -13.3], "spread": [3.1, 2.5, 2.1, 1.8]}}, {"equation": "Mo(CO)₃(cht·H)* + H₂ → MoH(CO)₃* + cht·H₂", "vibrations": "calculated and estimated", "over_its_transition_state_from_the_bound_molecule": {"log10_prefactor_per_second_at_250_C": 11.8, "log10_rate_constant_per_second": {"r²SCAN+rVV10": [-1.4, 1.1, 2.8, 4.0], "rev-vdW-DF2": [-1.1, 1.4, 3.0, 4.2], "optB88-vdW": [-1.3, 1.2, 2.9, 4.1], "HSE06-D3(BJ)": [-0.1, 2.2, 3.7, 4.8], "ωB97M-V": [-1.7, 0.9, 2.7, 3.9], "spread": [1.6, 1.3, 1.0, 0.9]}}, "log10_rate_per_site_per_second_if_it_were_the_only_reaction": {"r²SCAN+rVV10": [-9.9, -7.5, -5.9, -4.7], "rev-vdW-DF2": [-10.1, -7.7, -6.0, -4.8], "optB88-vdW": [-9.9, -7.5, -5.9, -4.7], "HSE06-D3(BJ)": [-8.6, -6.5, -5.0, -3.9], "ωB97M-V": [-10.0, -7.6, -5.9, -4.8], "spread": [1.5, 1.2, 1.0, 0.9]}}]}, "notes_on_the_results": {"doubts": ["This is one patch of 1.5 nm² of one glass, whose sites differ from each other and from other patches'. It has a hollow about 5 Å deep. In r²SCAN+rVV10 its three water molecules gain 1.35, 1.05 and 0.44 eV in turn, so the last is too weakly bound to stay even in moist air, and the second would probably desorb in a hot, dry reactor.", "The fragment is taken as given. By r²SCAN+rVV10 at 250 °C and 10 Pa it forms at 10^1.2 s⁻¹ for each site, and falls back at 10^7.9 s⁻¹."]}, "run_times": ["r²SCAN+rVV10 relaxation, with the learned potential PET-MAD choosing the steps, 15 runs (124 to 141 atoms): 77 to 1,117 s each on 16 vCPUs (AMD EPYC, Intel Xeon).", "r²SCAN+rVV10 single point, with a search for lower electronic states, 33 runs (124 to 141 atoms): 168 to 1,221 s each on 16 vCPUs (AMD EPYC, Intel Xeon).", "r²SCAN+rVV10 relaxation of a molecule in the DFT code, with the learned potential PET-MAD choosing the steps, 3 runs (2 to 17 atoms): 13 to 27 s each on 8 vCPUs (AMD EPYC).", "r²SCAN+rVV10 single point of a molecule in the DFT code, with a search for lower electronic states, 3 runs (2 to 17 atoms): 18 to 49 s each on 8 vCPUs (AMD EPYC).", "search for the step's paths with the learned potential PET-MAD and D3(BJ), 3 runs (141 atoms): 3,772 to 5,141 s each on 16 vCPUs (AMD EPYC, Intel Xeon).", "first guesses at the step's saddles with the learned potential PET-MAD and D3(BJ), 3 runs (141 atoms): 507 to 544 s each on 16 vCPUs (AMD EPYC).", "searches for saddles and their ends with a learned potential, and not DFT, 9 runs (141 atoms): 20 to 339 s each on one shared H100.", "turning groups about their bonds, with no energies, 3 runs: 2 to 3 s each on 4 vCPUs (AMD EPYC).", "checks of the proposed structures with the learned potential PET-MAD and D3(BJ), 3 runs (141 atoms): 458 to 757 s each on 8 vCPUs (AMD EPYC, Intel Xeon).", "r²SCAN+rVV10 search for saddles and their ends in the DFT code, with the learned potential PET-MAD choosing the steps, 3 runs (141 atoms): 1,437 to 3,923 s each on 32 vCPUs (AMD EPYC, Intel Xeon).", "r²SCAN+rVV10 search for saddles and their ends in the DFT code, with the learned potential PET-MAD choosing the steps, 3 runs (141 atoms): 544 to 2,081 s each on 16 vCPUs (AMD EPYC).", "anneals by molecular dynamics, and relaxations with a learned potential, and not DFT, 3 runs (124 to 141 atoms): 53 to 89 s each on one shared H100.", "rev-vdW-DF2 single point of a molecule in the DFT code, with a search for lower electronic states, 3 runs (2 to 17 atoms): 10 to 32 s each on 8 vCPUs (AMD EPYC).", "optB88-vdW single point of a molecule in the DFT code, with a search for lower electronic states, 3 runs (2 to 17 atoms): 10 to 29 s each on 8 vCPUs (AMD EPYC).", "HSE06-D3(BJ) single point of a molecule in the DFT code, with a search for lower electronic states, 3 runs (2 to 17 atoms): 9 to 43 s each on 8 vCPUs (AMD EPYC).", "ωB97M-V single point of a molecule in the DFT code, with a search for lower electronic states, 3 runs (2 to 17 atoms): 25 to 94 s each on 8 vCPUs (AMD EPYC).", "rev-vdW-DF2 single point, with a search for lower electronic states, 2 runs (124 to 139 atoms): 72 to 127 s each on 16 vCPUs (AMD EPYC, Intel Xeon).", "optB88-vdW single point, with a search for lower electronic states, 2 runs (124 to 139 atoms): 210 to 226 s each on 16 vCPUs (Intel Xeon).", "HSE06-D3(BJ) single point, with a search for lower electronic states, 2 runs (124 to 139 atoms): 499 to 974 s each on 16 vCPUs (AMD EPYC, Intel Xeon).", "ωB97M-V single point, with a search for lower electronic states (139 atoms): 3,406 s on 16 vCPUs (Intel Xeon).", "rev-vdW-DF2 single points on 3 structures in the DFT code, with a search for lower electronic states (141 atoms): 145 s on 16 vCPUs (AMD EPYC).", "optB88-vdW single points on 3 structures in the DFT code, with a search for lower electronic states (141 atoms): 660 s on 16 vCPUs (Intel Xeon).", "HSE06-D3(BJ) single points on 3 structures in the DFT code, with a search for lower electronic states (141 atoms): 2,533 s on 16 vCPUs (AMD EPYC).", "ωB97M-V single points on 3 structures in the DFT code, with a search for lower electronic states (141 atoms): 6,554 s on 16 vCPUs (AMD EPYC).", "a run of the DFT code that needed more memory (124 atoms): 2,315 s on 16 vCPUs (AMD EPYC).", "ωB97M-V single point, with a search for lower electronic states (124 atoms): 4,062 s on 32 vCPUs (Intel Xeon).", "rev-vdW-DF2 single points on 5 structures in the DFT code, with a search for lower electronic states (141 atoms): 369 s on 16 vCPUs (AMD EPYC).", "optB88-vdW single points on 5 structures in the DFT code, with a search for lower electronic states (141 atoms): 520 s on 16 vCPUs (Intel Xeon).", "HSE06-D3(BJ) single points on 5 structures in the DFT code, with a search for lower electronic states (141 atoms): 1,989 s on 16 vCPUs (AMD EPYC).", "ωB97M-V single points on 5 structures in the DFT code, with a search for lower electronic states (141 atoms): 13,127 s on 16 vCPUs (AMD EPYC).", "rev-vdW-DF2 single points on 6 structures in the DFT code, with a search for lower electronic states (141 atoms): 439 s on 16 vCPUs (AMD EPYC).", "optB88-vdW single points on 6 structures in the DFT code, with a search for lower electronic states (141 atoms): 443 s on 16 vCPUs (AMD EPYC).", "HSE06-D3(BJ) single points on 6 structures in the DFT code, with a search for lower electronic states (141 atoms): 7,950 s on 16 vCPUs (Intel Xeon).", "ωB97M-V single points on 6 structures in the DFT code, with a search for lower electronic states (141 atoms): 15,981 s on 16 vCPUs (AMD EPYC).", "r²SCAN+rVV10 force constants by finite differences in the DFT code, 10 runs (139 to 141 atoms): 529 to 3,414 s each on 16 vCPUs (AMD EPYC, Intel Xeon).", "r²SCAN+rVV10 force constants by finite differences in the DFT code, 2 runs (2 atoms): 25 to 71 s each on 8 vCPUs (AMD EPYC, Intel Xeon)."]}